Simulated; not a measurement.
{"formula": "Sr3TbRhO6", "space_group": "R-3c", "property": "Bader charges", "method": {"name": "r²SCAN, with Bader's analysis of the density", "program": "our DFT code", "known_error": "In our tests on ten compounds of lanthanides with 4f in the core, our DFT code's charge on the lanthanide was 0.03 to 0.08 e higher than VASP's, and no other element's differed by more."}, "notes": ["A Bader charge is not an oxidation state: in a salt it's usually smaller, and in an alloy it also counts how the atoms share the space.", "Our own script averages the atoms' charges, and gives any maximum of the density on a bond between two like atoms of a non-metal or metalloid to those atoms.", "The remaining notes are on the crystal's structure and ground state.", "Tb is calculated as trivalent, with its 4f electrons held in the core, so their moment and levels are left out. Its PAW file is pslibrary's, regenerated with an added f projector that was set by agreement with VASP.", "Tb's filled 4f level can really lie above the anions' bands, and narrow the gap greatly.", "The gap in r²SCAN is usually too narrow, unless a real 4f level lies inside it."], "values": {"mean_charges_e": {"Sr": 1.58, "Tb": 2.03, "Rh": 1.18, "O": -1.33}, "mean_basin_volumes_Å3": {"Sr": 16.2, "Tb": 14.4, "Rh": 11.5, "O": 13.7}}, "structure": {"cell": {"a": 9.785, "c": 11.35}, "sites": [["Sr", "18e", 0.3695, 0, 0.25], ["Tb", "6a", 0, 0, 0.25], ["Rh", "6b", 0, 0, 0], ["O", "36f", 0.0226, 0.1796, 0.3884]], "relaxed_in": "r²SCAN", "starting_structure": "a calculated one from the Materials Project"}, "ground_state": {"method": "r²SCAN", "program": "our DFT code", "energy_above_hull_meV_per_atom": 0, "magnetic_order_without_4f_moments": "none"}, "run_times": {"this_property": ["Our DFT code, r²SCAN single point with Bader charges (22 atoms, 128 k-points): 33 s on 4 vCPUs (AMD EPYC)."]}}